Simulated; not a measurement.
{"material": "amorphous Si₅₉Y₃₅Ge₆ oxide", "family": "silicate glasses and oxynitrides", "design": {"base": "Si", "second": "Y", "second_percent": 35, "third": "Ge", "third_percent": 6, "fourth": null, "fourth_percent": 0, "nitrogen": 0}, "nominal_atomic_percent": {"Ge": 2.12, "O": 64.6, "Si": 20.88, "Y": 12.39}, "method": "One cell of this glass, which learned potentials quenched from the melt and DFT then relaxed. One cell's values scatter about the glass's. Springs kept the hot anions from pairing. So fast a quench leaves more disorder than a real glass has, and the composition may really crystallise or unmix. VASP then calculated the cells in r²SCAN+rVV10 at one k-point, without spin. A cell counts as relaxed if no force is over 0.15 eV/Å. A learned potential proposes how the ions follow a strain or a field, and directions in which it slides are pinned. That can leave one cell's modulus a fifth too high. The moduli are Voigt's averages, an upper bound. Neighbours are counted within 1.32 times the cation's usual distance to its three nearest anions, and their means are over the cations. The mean bond length averages each kind of bond's median. The formation energy is from the elements' crystals and molecules, whose runs had their own cutoff and k-meshes, with no correction. The electrons' responses are plain r²SCAN's. The spectrum is of independent electrons on a finer mesh, with the empty bands raised by HSE06's shift. Tauc's line is fitted where α is 30,000 to 200,000 per cm, and no gap is given where it ends well below the cells' lowest transitions. The index is at 633 nm, from ε∞ in a finite field, with that spectrum's dispersion.", "check_against_measurements": {"summary": "Against measurements on dense films and bulk glasses of oxides and oxynitrides, this method's mean error, and its root-mean-square error in a change, were: density 1% low and 5% (45 cases); Young's modulus 18% low and 21% (29 cases); index 1% high and 3% (34 cases); dielectric constant κ 3% low and 37% (76 cases); Tauc gap 13% low and 23% (31 cases, and 1 with no value). Over amorphous materials of all sorts, they were 1% high and 2% for 50 bond lengths, and 1% high and 13% for 53 coordination numbers. No formation energy or thermal conductivity was compared.", "properties": {"density": {"bar": "met", "least_change_taken_as_resolved": "12%"}, "Young's modulus": {"bar": "missed, with an error in a change of 21% (23% among films), against a bar of 11% and 64% for predicting no change", "least_change_taken_as_resolved": "26%"}, "refractive index": {"bar": "missed, with an error in a change of 4.1% among films, against a bar of 3.5% and 19% for predicting no change", "least_change_taken_as_resolved": "7%"}, "dielectric constant κ": {"bar": "missed, with an error in a change of 37% (45% among films), against a bar of 15% and 90% for predicting no change", "least_change_taken_as_resolved": "57%"}, "Tauc gap": {"bar": "missed, with an error in a change of 23%, against a bar of 9% and 39% for predicting no change", "least_change_taken_as_resolved": "26%"}, "mean bond length": {"bar": "missed, with an error in a change of 2.7% among films, against a bar of 2% and 22% for predicting no change", "least_change_taken_as_resolved": "4%"}, "mean coordination number": {"bar": "missed, with an error in a change of 13% (15% among films), against a bar of 10% and 69% for predicting no change", "least_change_taken_as_resolved": "17%"}}}, "atoms_in_the_cell": {"Ge": 2, "O": 62, "Si": 20, "Y": 12}, "density_g_per_cm3": 3.412, "youngs_modulus_gpa": 66.535, "mean_coordination": 4.853, "mean_bond_length_angstrom": 1.957, "formation_energy_ev_per_atom": -3.198, "bulk_modulus_gpa": 55.608, "shear_modulus_gpa": 25.579, "failures": [], "structure_from_the_learned_potential": {"cubic_cell_side_angstrom": 11.057, "positions_angstrom": {"Ge": [[1.242, 3.963, 3.003], [5.686, 3.756, 2.761]], "O": [[4.302, 8.108, 3.407], [10.351, 7.505, 10.986], [10.375, 1.588, 0.941], [4.123, 7.792, 9.643], [7.042, 9.749, 0.031], [6.347, 3.711, 9.674], [7.42, 4.941, 7.469], [7.479, 0.74, 5.092], [7.014, 11.034, 2.451], [4.727, 5.331, 8.237], [8.974, 4.043, 9.345], [10.809, 10.131, 10.927], [7.078, 4.754, 2.951], [6.13, 6.57, 4.649], [6.063, 2.209, 3.442], [4.092, 9.519, 0.52], [5.637, 0.403, 8.361], [4.242, 4.483, 3.398], [0.276, 1.197, 3.352], [9.254, 9.159, 1.592], [6.305, 9.242, 4.375], [3.882, 0.234, 6.265], [0.21, 0.322, 8.632], [0.404, 4.862, 9.441], [8.092, 10.041, 6.774], [10.632, 9.308, 6.724], [7.433, 1.967, 0.322], [4.669, 8.349, 6.111], [2.027, 0.145, 1.553], [8.904, 8.659, 9.018], [6.42, 8.763, 8.081], [4.214, 2.598, 8.184], [6.067, 7.326, 0.877], [2.736, 0.86, 4.067], [9.771, 1.011, 6.458], [5.465, 3.767, 0.993], [1.94, 3.991, 4.604], [8.733, 1.762, 2.964], [3.245, 0.167, 9.373], [2.415, 4.426, 7.832], [9.976, 5.323, 7.282], [1.384, 5.571, 2.364], [1.876, 9.81, 5.352], [8.337, 7.386, 6.754], [7.233, 6.057, 9.877], [0.581, 8.325, 2.056], [8.233, 7.097, 3.032], [1.632, 8.039, 7.386], [2.089, 2.67, 2.17], [8.474, 5.44, 5.073], [1.703, 8.395, 10.394], [10.586, 3.635, 2.794], [4.251, 3.947, 5.979], [1.364, 1.173, 6.386], [4.936, 1.673, 10.517], [2.771, 5.149, 10.347], [3.121, 7.114, 1.014], [3.174, 6.228, 5.171], [0.586, 7.696, 4.818], [10.879, 2.847, 7.835], [9.448, 10.271, 4.402], [1.863, 2.683, 9.909]], "Si": [[0.9, 8.702, 6.067], [6.118, 2.679, 10.932], [0.059, 1.291, 7.341], [8.544, 5.781, 6.64], [7.313, 1.158, 3.497], [7.47, 6.0, 3.901], [1.931, 4.153, 9.382], [10.685, 8.85, 0.844], [10.307, 4.217, 8.433], [3.215, 8.31, 10.967], [4.006, 4.043, 7.573], [1.821, 1.129, 2.768], [10.26, 2.06, 2.475], [3.412, 4.673, 4.807], [7.5, 4.689, 9.076], [2.466, 0.283, 5.568], [7.986, 8.673, 7.7], [5.323, 7.992, 4.672], [8.875, 10.992, 5.678], [4.385, 1.24, 9.011]], "Y": [[1.144, 6.289, 0.292], [8.545, 0.215, 0.777], [5.779, 10.427, 6.329], [0.042, 9.124, 8.858], [1.355, 0.777, 10.655], [9.836, 8.383, 3.665], [3.57, 7.064, 7.402], [5.01, 5.867, 10.681], [5.741, 9.209, 2.024], [2.277, 7.408, 3.326], [5.383, 9.783, 9.729], [8.03, 7.74, 0.005]]}}, "structure_relaxed_by_dft": {"cubic_cell_side_angstrom": 11.041, "positions_angstrom": {"Ge": [[1.246, 3.961, 3.008], [5.655, 3.739, 2.749]], "O": [[4.311, 8.099, 3.397], [10.34, 7.488, 10.997], [10.356, 1.597, 0.948], [4.105, 7.796, 9.632], [7.069, 9.72, 0.03], [6.349, 3.677, 9.641], [7.416, 4.929, 7.435], [7.464, 0.727, 5.093], [7.014, 11.009, 2.454], [4.737, 5.322, 8.238], [8.967, 4.04, 9.315], [10.771, 10.124, 10.92], [7.056, 4.724, 2.943], [6.116, 6.544, 4.65], [6.035, 2.194, 3.444], [4.112, 9.523, 0.526], [5.631, 0.392, 8.353], [4.216, 4.481, 3.382], [0.267, 1.217, 3.358], [9.242, 9.149, 1.613], [6.32, 9.215, 4.383], [3.884, 0.246, 6.268], [0.193, 0.335, 8.632], [0.408, 4.874, 9.42], [8.083, 10.024, 6.776], [10.623, 9.322, 6.718], [7.402, 1.947, 0.341], [4.654, 8.349, 6.103], [1.996, 0.122, 1.561], [8.911, 8.61, 8.998], [6.415, 8.729, 8.076], [4.203, 2.586, 8.167], [6.051, 7.316, 0.854], [2.727, 0.863, 4.064], [9.752, 1.018, 6.45], [5.442, 3.759, 0.977], [1.932, 3.983, 4.617], [8.708, 1.783, 2.979], [3.218, 0.15, 9.347], [2.423, 4.433, 7.815], [9.975, 5.331, 7.252], [1.411, 5.566, 2.361], [1.887, 9.79, 5.344], [8.326, 7.377, 6.711], [7.218, 6.038, 9.854], [0.587, 8.314, 2.068], [8.175, 7.094, 2.984], [1.631, 8.025, 7.378], [2.086, 2.664, 2.162], [8.481, 5.442, 5.031], [1.696, 8.424, 10.396], [10.568, 3.652, 2.797], [4.265, 3.945, 5.968], [1.364, 1.166, 6.383], [4.906, 1.661, 10.498], [2.773, 5.151, 10.333], [3.116, 7.123, 1.017], [3.179, 6.229, 5.168], [0.573, 7.688, 4.813], [10.878, 2.857, 7.81], [9.441, 10.253, 4.392], [1.858, 2.685, 9.889]], "Si": [[0.899, 8.693, 6.06], [6.096, 2.665, 10.911], [0.057, 1.297, 7.33], [8.54, 5.769, 6.604], [7.297, 1.154, 3.498], [7.446, 5.984, 3.874], [1.932, 4.158, 9.365], [10.673, 8.844, 0.862], [10.302, 4.226, 8.408], [3.213, 8.326, 10.962], [4.016, 4.036, 7.562], [1.809, 1.126, 2.766], [10.232, 2.078, 2.482], [3.408, 4.669, 4.806], [7.486, 4.674, 9.046], [2.467, 0.283, 5.564], [7.981, 8.644, 7.685], [5.319, 7.973, 4.674], [8.868, 10.968, 5.676], [4.362, 1.223, 8.988]], "Y": [[1.149, 6.294, 0.303], [8.551, 0.209, 0.777], [5.776, 10.413, 6.322], [0.051, 9.12, 8.853], [1.346, 0.779, 10.646], [9.795, 8.351, 3.668], [3.572, 7.062, 7.413], [4.994, 5.859, 10.665], [5.772, 9.184, 2.03], [2.281, 7.415, 3.33], [5.404, 9.762, 9.731], [8.031, 7.704, 0.006]]}}, "run_times": ["melt and quench on the learned potential PET-MAD-S 1.6 (with VASP's single points, to correct its pressure), 6 runs (96 to 99 atoms): 5,118 to 7,444 s each on 4 vCPUs (AMD EPYC, Intel Xeon).", "r²SCAN+rVV10 relaxation in VASP, 6 runs (96 to 99 atoms): 394 to 1,539 s each on 16 vCPUs (AMD EPYC, Intel Xeon).", "r²SCAN response to a field in VASP, 4 runs (96 to 99 atoms): 1,271 to 2,756 s each on 16 vCPUs (AMD EPYC).", "r²SCAN+rVV10 force constants in VASP, 4 runs (96 to 99 atoms): 639 to 1,496 s each on 16 vCPUs (AMD EPYC, Intel Xeon).", "r²SCAN+rVV10 elastic constants in VASP, 6 runs (96 to 99 atoms): 1,523 to 2,320 s each on 16 vCPUs (AMD EPYC, Intel Xeon).", "HSE06 levels in VASP, 4 runs (96 to 99 atoms): 137 to 245 s each on 16 vCPUs (AMD EPYC, Intel Xeon).", "r²SCAN optical spectrum in VASP, 4 runs (96 to 99 atoms): 678 to 1,116 s each on 16 vCPUs (AMD EPYC)."]}